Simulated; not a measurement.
{"formula": "NaGe2BO6", "space_group": "C2/c", "property": "relaxed structure and formation energy", "method": {"name": "r²SCAN", "program": "dft", "known_error": "On oxides and halides in our tests, it missed measured formation enthalpies by 0.07 eV per atom and volumes by 1% on average. Its competing phases and elements may have used any of our builds. Put on one zero, their energies agreed within 0.13 meV per atom in nine of ten, but about one magnetic run in fifty ended in another state."}, "notes": ["A learned potential took the relaxation's first steps, and DFT finished it. No distortion of lower symmetry was looked for, except any that an order of spins or orbitals brings, so the crystal may be unstable against one.", "The hull is built from a list of measured and predicted phases of these elements, in the same method. Most of those were relaxed by a learned potential and then loosely by DFT, which in a few left the potential's cell as it was.", "A label such as O1 counts that element's sites, in the structure's order.", "The formation energy is relative to bcc Na, diamond Ge, α-rhombohedral B and O₂ molecules.", "Our list of phases has no other structure of this formula, so none was compared.", "The gap in r²SCAN is typically 20 to 30% too narrow, by our tests."], "values": {"formation_energy_eV_per_atom": -2.045, "energy_above_hull_meV_per_atom": 38, "cohesive_energy_eV_per_atom": 5.25, "band_gap_eV": 4.22, "gap_is_direct": false, "least_direct_gap_eV": 4.47, "density_g_per_cm3": 3.78, "volume_Å3_per_atom": 12.09, "magnetic_order": "none", "dimensions_of_bonding": 3, "is_polar": false, "nearest_neighbours_Å": {"B–O": 1.48, "Ge–O": 1.74, "Na–O": 2.27}, "neighbours": {"Na": "6 O (2 at 2.27, 2 at 2.40 and 2 at 2.55 Å)", "Ge": "4 O (2 at 1.74 and 2 at 1.75 Å) [GeO₄ tetrahedron, angles 101 to 114°]", "B": "4 O at 1.48 Å", "O1": "1 B at 1.48 Å, 1 Ge at 1.74 Å (B–O–Ge 128°) and 1 Na at 2.40 Å", "O2": "1 B at 1.48 Å, 1 Ge at 1.75 Å (B–O–Ge 126°) and 2 Na at 2.27 and 2.55 Å", "O3": "2 Ge at 1.74 and 1.75 Å (143° apart)"}, "shortest_distances_of_other_pairs_Å": {"Ge–Ge": 3.31, "Na–Ge": 3.44, "Na–Na": 3.73}, "lowest_mixture_of_other_formulas": [{"formula": "Na4Ge9O20", "space_group": "I4_1/a", "share_of_atoms": 0.471, "formation_energy_eV_per_atom": -1.894, "structure_is_from": "the Materials Project"}, {"formula": "Na3B7O12", "space_group": "P-1", "share_of_atoms": 0.314, "formation_energy_eV_per_atom": -2.548, "structure_is_from": "the Materials Project"}, {"formula": "GeO2", "space_group": "P4_2/mnm", "share_of_atoms": 0.214, "formation_energy_eV_per_atom": -1.818, "structure_is_from": "the Materials Project"}], "energy_above_that_mixture_meV_per_atom": 38}, "structure": {"cell": {"a": 9.923, "b": 10.051, "c": 5.596, "beta": 119.98}, "sites": [["Na", "4e", 0, 0.1228, 0.25], ["Ge", "8f", 0.1894, 0.4118, 0.0615], ["B", "4e", 0, 0.8123, 0.25], ["O", "8f", 0.0884, 0.2631, 0.01], ["O", "8f", 0.1093, 0.1007, 0.7143], ["O", "8f", 0.1401, 0.4709, 0.735]], "relaxed_in": "r²SCAN", "before_relaxation": {"source": "a calculated one from the Alexandria database", "space_group": "C2/c", "cell": {"a": 10.054, "b": 10.212, "c": 5.651, "beta": 119.84}, "sites": [["Na", "4e", 0, 0.1256, 0.25], ["Ge", "8f", 0.192, 0.4116, 0.0627], ["B", "4e", 0, 0.8089, 0.25], ["O", "8f", 0.0876, 0.2655, 0.0092], ["O", "8f", 0.1079, 0.1042, 0.712], ["O", "8f", 0.1436, 0.4705, 0.7361]]}}, "notes_on_the_results": {"notes": ["Through its 6 O, Na shares edges with 2 Na and 3 B, and corners with 6 Ge. Through its 4 O, Ge shares corners with 3 Na, 2 Ge (Ge–O–Ge 143°) and 2 B. Through its 4 O, B shares edges with 3 Na, and corners with 4 Ge.", "No moments survive from a start with parallel spins.", "The band gap is indirect, from the zone-boundary point k = (0, 1, 0) to Γ. The least direct gap lies at Γ. Here k is in the reciprocal axes of the conventional cell."]}, "run_times": {"relaxation_and_ground_state": ["The learned potential PET-MAD, first guess at the structure, which DFT may not use (20 atoms): 28 s on 4 vCPUs (AMD EPYC).", "r²SCAN single point (20 atoms, 45 k-points, spin-polarised): 19 s on 4 vCPUs (Intel Xeon).", "r²SCAN single point (20 atoms, 168 k-points): 10 s on 16 vCPUs (Intel Xeon).", "r²SCAN relaxation (20 atoms, 45 k-points, 6 steps): 13 s on 16 vCPUs (Intel Xeon).", "r²SCAN single point with band energies (20 atoms, 45 k-points, bands at 108 k-points): 8 s on 16 vCPUs (Intel Xeon).", "r²SCAN single point with band energies, 2 runs (20 atoms, 45 k-points): 10 s (bands at 17 k-points) and 17 s (bands at 20 k-points) on 4 vCPUs (Intel Xeon).", "Together these used 13 vCPU-minutes."]}}